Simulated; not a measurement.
{"series": "Si2Cl6*, on the clean faces of conductors", "what_changes": "the face", "about": "These values are gathered from the members' own records, and the series may have further members that aren't given here. A pair of members is compared in the methods that have both. The methods disagree on it if two put it in opposite orders, each by more than any stated margin, and it's otherwise too close to tell if one is within that margin. Signs are counted likewise. A percentage is null where the mean size is within the margin. Agreement between methods doesn't show that they're right.", "quantities": [{"quantity": "the energy of Si2Cl6(g) → Si2Cl6*, in eV", "methods_and_checks": ["Plane-wave PAW DFT. rev-vdW-DF2 made the structures and vibrations, from starts that learned potentials proposed, and r²SCAN+rVV10, optB88-vdW and RPBE are single points on those structures. optB88-vdW is close kin to rev-vdW-DF2, so their agreement shows little, and RPBE has no dispersion, so it binds large fragments too weakly. A star marks what is adsorbed. Each fragment is alone in its cell on a clean face, where a film that grows is crowded and rough. Energies are electronic, with no zero-point energy unless they say so. Against 9 binding energies of H, O and small molecules on Ru, Rh and Ir, derived from measurements, the mean absolute error was 0.33 eV (29% of the mean size) in rev-vdW-DF2, 0.49 (43%) in r²SCAN+rVV10, 0.33 (29%) in optB88-vdW and 0.29 (25%) in RPBE. In rev-vdW-DF2, all of them were too strong. RPBE's error is mostly that of NH₃ and two alkanes, which it binds too weakly or not at all. In rev-vdW-DF2, 7 differences between them of over 0.2 eV (0.61 on average) were 25% off, and 100% had the right sign. So rev-vdW-DF2 missed our pass mark (0.2 eV and 25%, with differences under 50% off and 85% right in sign). Trends between faces are barely tested. No measured case had a halogen, a precursor or a large ligand, or was on Mo or a compound."], "members": [{"member": "C49-TiSi₂(021)", "rev-vdW-DF2": -0.48, "r²SCAN+rVV10": -0.49, "optB88-vdW": -0.64, "RPBE": 0.4}, {"member": "C54-TiSi₂(111)", "rev-vdW-DF2": -0.49, "r²SCAN+rVV10": -0.5, "optB88-vdW": -0.65, "RPBE": 0.38}, {"member": "C54-TiSi₂(131)", "rev-vdW-DF2": -1.16, "r²SCAN+rVV10": -1.21, "optB88-vdW": -1.3, "RPBE": 0.22}, {"member": "CoSi(100)", "note": "In DFT 2 of its 5 starts didn't stay whole, and the lowest of those became SiCl2SiCl3* + Cl*, so this minimum may be a high and short-lived one, whose energy is no guide to how strongly the face binds it.", "rev-vdW-DF2": -1.74, "r²SCAN+rVV10": -1.86, "optB88-vdW": -1.77, "RPBE": 0.14}, {"member": "CoSi₂(110)", "rev-vdW-DF2": -0.58, "r²SCAN+rVV10": -0.68, "optB88-vdW": -0.75, "RPBE": 0.61}, {"member": "CoSi₂(111)", "rev-vdW-DF2": -0.49, "r²SCAN+rVV10": -0.51, "optB88-vdW": -0.65, "RPBE": 0.37}, {"member": "HfSi(210)", "note": "It has a pose 0.41 eV lower in rev-vdW-DF2 that counts as broken, though its Cl–Si distance is only 2.83 Å, so its energy depends on where a bond is taken to end. In DFT 4 of its 5 starts didn't stay whole, and the lowest of those became SiCl2SiCl3* + Cl*, so this minimum may be a high and short-lived one, whose energy is no guide to how strongly the face binds it.", "rev-vdW-DF2": -1.58, "r²SCAN+rVV10": -1.46, "optB88-vdW": -1.66, "RPBE": 0.33}, {"member": "IrSi(011)", "rev-vdW-DF2": -0.56, "r²SCAN+rVV10": -0.66, "optB88-vdW": -0.72, "RPBE": 0.4}, {"member": "Mo₃Si(110)", "rev-vdW-DF2": -0.66, "r²SCAN+rVV10": -0.71, "optB88-vdW": -0.74, "RPBE": 0.93}, {"member": "Mo₅Si₃(110)", "rev-vdW-DF2": -0.52, "r²SCAN+rVV10": -0.55, "optB88-vdW": -0.68, "RPBE": 0.29}, {"member": "NbSi₂(10-12)", "rev-vdW-DF2": -0.52, "r²SCAN+rVV10": -0.54, "optB88-vdW": -0.67, "RPBE": 0.43}, {"member": "NiSi(010)", "rev-vdW-DF2": -0.54, "r²SCAN+rVV10": -0.64, "optB88-vdW": -0.71, "RPBE": 0.53}, {"member": "NiSi(111)", "rev-vdW-DF2": -0.54, "r²SCAN+rVV10": -0.58, "optB88-vdW": -0.71, "RPBE": 0.39}, {"member": "NiSi₂(111)", "rev-vdW-DF2": -0.49, "r²SCAN+rVV10": -0.51, "optB88-vdW": -0.65, "RPBE": 0.38}, {"member": "PtSi(011)", "rev-vdW-DF2": -0.51, "r²SCAN+rVV10": -0.57, "optB88-vdW": -0.67, "RPBE": 0.34}, {"member": "ScSi(010)", "note": "In DFT 2 of its 3 starts didn't stay whole, and the lowest of those became SiCl2SiCl3* + Cl*, so this minimum may be a high and short-lived one, whose energy is no guide to how strongly the face binds it.", "rev-vdW-DF2": -3.79, "r²SCAN+rVV10": -3.77, "optB88-vdW": -4.02, "RPBE": -2.17}, {"member": "TaSi₂(10-12)", "rev-vdW-DF2": -0.52, "r²SCAN+rVV10": -0.54, "optB88-vdW": -0.67, "RPBE": 0.42}, {"member": "TiSi(210)", "rev-vdW-DF2": -0.99, "r²SCAN+rVV10": -0.99, "optB88-vdW": -1.11, "RPBE": 0.55}, {"member": "Ti₅Si₃(0001)", "note": "It has no spin in r²SCAN+rVV10, which would make the slab a stronger magnet. Its energy includes rev-vdW-DF2's change with spin less the clean slab's, of -0.04 eV. It had the program's warning on its electronic state: unconfirmed state. In DFT 1 of its 4 starts didn't stay whole, and the lowest of those became SiCl2SiCl3* + Cl*, so this minimum may be a high and short-lived one, whose energy is no guide to how strongly the face binds it.", "rev-vdW-DF2": -1.15, "r²SCAN+rVV10": -1.15, "optB88-vdW": -1.22, "RPBE": 0.4}, {"member": "ZrSi₂(021)", "rev-vdW-DF2": -0.52, "r²SCAN+rVV10": -0.54, "optB88-vdW": -0.7, "RPBE": 0.46}, {"member": "hexagonal MoSi₂(10-11)", "rev-vdW-DF2": -0.55, "r²SCAN+rVV10": -0.56, "optB88-vdW": -0.72, "RPBE": 0.34}, {"member": "tetragonal MoSi₂(110)", "rev-vdW-DF2": -2.11, "r²SCAN+rVV10": -1.96, "optB88-vdW": -2.11, "RPBE": -0.07}, {"member": "tetragonal MoSi₂(112)", "rev-vdW-DF2": -0.58, "r²SCAN+rVV10": -0.6, "optB88-vdW": -0.73, "RPBE": 0.38}, {"member": "δ-Ni₂Si(100)", "rev-vdW-DF2": -1.1, "r²SCAN+rVV10": -1.34, "optB88-vdW": -1.19, "RPBE": 0.27}], "agreement": {"margin": 0.05, "all methods but RPBE": {"on_each_member's_sign": {"agree": 24, "disagree": 0}, "on_each_pair's_order": {"agree": 183, "disagree": 1, "too_close_to_tell": 92}}, "all methods": {"on_each_member's_sign": {"agree": 2, "disagree": 22}, "on_each_pair's_order": {"agree": 118, "disagree": 62, "too_close_to_tell": 96}}, "r²SCAN+rVV10 against rev-vdW-DF2": {"on_each_member's_sign": {"agree": 24, "disagree": 0}, "on_each_pair's_order": {"agree": 190, "disagree": 1, "too_close_to_tell": 85}, "mean_difference": -0.0313, "mean_absolute_difference_as_percent_of_the_mean_size": 6.0, "mean_absolute_difference_in_changes_between_members_as_percent_of_their_mean_size": 11.6}, "optB88-vdW against rev-vdW-DF2": {"on_each_member's_sign": {"agree": 24, "disagree": 0}, "on_each_pair's_order": {"agree": 187, "disagree": 0, "too_close_to_tell": 89}, "mean_difference": -0.136, "mean_absolute_difference_as_percent_of_the_mean_size": 14.7, "mean_absolute_difference_in_changes_between_members_as_percent_of_their_mean_size": 8.2}, "RPBE against rev-vdW-DF2": {"on_each_member's_sign": {"agree": 2, "disagree": 22}, "on_each_pair's_order": {"agree": 119, "disagree": 44, "too_close_to_tell": 113}, "mean_difference": 1.2, "mean_absolute_difference_as_percent_of_the_mean_size": 130.3, "mean_absolute_difference_in_changes_between_members_as_percent_of_their_mean_size": 64.7}}}]}